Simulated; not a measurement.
{"formula": "Mo3Al", "space_group": "Pm-3n", "property": "dilute substitutional solute", "of": {"solute": "Sb"}, "method": {"name": "r²SCAN supercell, relaxed in a fixed cell and corrected for its strain", "program": "dft", "known_error": "In pure non-magnetic metals, plain r²SCAN missed 22 measured heats of solution by 0.13 eV on average and up to 0.5, 32 changes of volume by 0.6 Å³ and up to 3.8, with transition metals' the worst, and 18 bindings with a vacancy by 0.07 eV and up to 0.2, and all three heats at saturation were 0.3 to 0.7 eV too high; no compound was checked."}, "notes": ["One atom of Sb took the place of one of Al or Mo in a supercell of 64 atoms that repeats every 9.9 Å, and the atoms were relaxed in the fixed cell. Each of two unlike sites was calculated."], "structure": {"cell": {"a": 4.946}, "sites": [["Mo", "6c", 0.25, 0, 0.5], ["Al", "2a", 0, 0, 0]], "relaxed_in": "r²SCAN", "starting_structure": "a calculated one from the Materials Project"}, "values": {"replaces": "Al", "heat_of_solution_from_its_element_eV": 0.19, "chemical_potential_of_the_replaced_atom_for_that_heat_from_its_element_eV": -1.03, "heat_of_solution_at_saturation_eV": 0.19, "change_of_volume_Å3_per_solute_atom": 5.7, "strongest_binding_with_a_neighbouring_vacancy_that_is_not_rare_at_that_chemical_potential_eV": 0.07, "that_vacancy_is_of": "Al"}, "ground_state": {"method": "r²SCAN", "program": "dft", "energy_above_hull_meV_per_atom": 0, "magnetic_order": "none"}, "notes_on_the_results": {"notes": ["Its heat of solution on Al is 0.19 eV, counted from rhombohedral Sb (space group R-3m). That is for the growth of the host that favours the solute most, with a chemical potential, counted from the element at 0 K, of −1.03 eV for Al, in equilibrium with elemental Mo. The heat would be 2.43 eV on Mo, in the growth that favours each. So those differences needn't be site preferences. The Sb prefers the site of Al to that of Mo by 2.43 eV where the host is grown poorest in Al, and the site of Al to that of Mo by 1.65 eV where it is poorest in Mo. None of the compounds of Sb that were calculated would form first in that growth, so the heat at saturation is the same. The higher the heat at saturation, the less dissolves.", "With the Sb on Al, relaxing moves the nearest atoms: 12 Mo by 0.05 Å outwards. The Sb stays on the site, and as nearest neighbours has 12 Mo at 2.81 Å. By the cell's stress and the host's bulk modulus, each atom of Sb would swell the crystal by 5.7 Å³, or 38% of a mean atom's volume. For the fixed cell's strain, 0.02 eV has been taken off its energy there. This state has no moments, and no run started with one on the solute.", "On Mo the Sb would change the volume by +6.8 Å³, and has 10 Mo at 2.55 to 3.05 Å and 4 Al at 2.83 Å.", "Its binding energy with a vacancy of Al at 4.28 Å is 0.07 eV, so they attract. There the Sb, which is on Al, hardly moves towards the empty site or away. With other neighbours it is 0.71 eV for Mo at 2.76 Å. Each is counted from the solute and the vacancy in cells of their own, with every cell corrected for its strain. A lone vacancy takes 2.86 eV on Al and 3.54 eV on Mo, in the growth for which the heat of solution is given. A kind that takes over 0.3 eV more than the cheapest is rare, and its binding doesn't count.", "No site between the atoms was calculated. Each cell was relaxed again after the Sb, or a lone vacancy's neighbour, had been pushed 0.3 Å off its place, so that no symmetry could hold it. That gained no more than 0.02 eV. A lower form may still have been missed. Zero-point motion and the entropy of vibrations are left out."]}, "run_times": {"this_property": ["Choice of a supercell: 2 s on 16 vCPUs (AMD EPYC).", "r²SCAN single point, 3 runs (8 atoms, 2,048 k-points): 9 to 13 s each on 4 vCPUs, summing to 34 s.", "r²SCAN single point, 12 runs: from 21 s (63 atoms, 3×3×3 k-mesh, spin-polarised) to 4.3 min (63 atoms, 256 k-points) on 16 vCPUs (AMD EPYC), summing to 18 min.", "r²SCAN relaxation in a fixed cell, 18 runs (3×3×3 k-mesh): from 11 s (64 atoms, 3 steps) to 1.8 min (63 atoms, 5 steps) on 16 vCPUs (AMD EPYC), summing to 16 min.", "Together these used 9.1 vCPU-hours.", "Its runs, timed or not, include those on the perfect crystal, but not any shared ones behind its elements' energies and its competing phases."]}}